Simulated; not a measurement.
{"formula": "Ta2Se8I", "space_group": "I422", "property": "orbital make-up of the electronic states", "method": {"name": "r²SCAN+rVV10, with Löwdin's projections of the states", "program": "our DFT code", "known_error": "In our tests on 61 crystals, our DFT code and VASP agreed within 0.05 eV on a centre and 1 point on a share nine times in ten, but another choice of orbitals often changes a share by 10 to 60% of itself, and typically moves a centre by 0.1 eV, or by 0.3 for an early metal's d and 0.7 for a metal's p."}, "notes": ["Our DFT code projects the states on free atoms' orbitals, made orthogonal by Löwdin's method, and our own script averages over energy, so counts and shares are approximate.", "A shell's centre is the mean energy of the middle 80% of its filled states, over all its element's atoms, and its marks are the means around their 10% and 90% points. Its count includes its share of the bonds, so a formally empty shell has one too.", "Energies are from the Fermi level, and states are counted down to −17 eV. A shell may have gaps between its marks, so its centre is a mean and needn't be a level. Weight in a distant band can pull a mark far out, and the centre too.", "Densities of states are of both spins, and are converged to about 5%, except beside narrow peaks and in dips. Those at the Fermi level are averaged over about 0.1 eV, so beside a steep edge they take in its tail.", "The rest of the states lies in shells that aren't named, such as most elements' outer s, or in no orbital, as between the atoms. Most metals' empty p shells aren't projected on, so their neighbours' counts and shares take in part of that weight.", "These states are calculated without spin–orbit coupling, which would split I 5p, Se 4p and Ta 5d."], "caution": "The crystal's structure or ground state is in some doubt; see the notes after the results.", "structure": {"cell": {"a": 9.555, "c": 12.823}, "sites": [["Ta", "4c", 0, 0.5, 0], ["Ta", "4d", 0, 0.5, 0.25], ["Se", "16k", 0.046, 0.2853, 0.3696], ["Se", "16k", 0.121, 0.3127, 0.8804], ["I", "4e", 0, 0, 0.1542]], "relaxed_in": "r²SCAN+rVV10", "starting_structure": "a calculated one from the Materials Project"}, "values": {"filled_shells": {"Ta 5d": {"electrons_per_atom": 3.9, "centre_eV": null, "lower_mark_eV": null, "upper_mark_eV": -1.1}, "Se 4p": {"electrons_per_atom": 4.1, "centre_eV": -3.72, "lower_mark_eV": null, "upper_mark_eV": -1.5}, "I 5p": {"electrons_per_atom": 5.3, "centre_eV": -1.81, "lower_mark_eV": -4.2, "upper_mark_eV": -0.9}}, "states_at_the_fermi_level_per_eV_per_atom": 0.081, "mean_states_per_eV_per_atom_in_ranges_from_the_fermi_level": {"−1.5 to 0 eV": 0.39, "−0.3 to 0 eV": 0.091, "0 to 0.3 eV": 0.099, "0 to 1.5 eV": 0.24}, "shares_at_the_fermi_level_percent": {"Ta 5d": 51, "Se 4p": 44, "I 5p": 3, "the rest": 2}, "states_at_the_fermi_level_per_eV_per_atom_of_its_element": {"Ta 5d": 0.23, "Se 4p": 0.049, "I 5p": 0.028}}, "ground_state": {"method": "r²SCAN+rVV10", "program": "our DFT code", "energy_above_hull_meV_per_atom": 0, "magnetic_order": "none"}, "notes_on_the_results": {"notes": ["Part of Ta 5d lies far down, among the s bands, which pull its lower mark down to −10.2 eV, and can pull its centre too, which comes out at −3.58 eV, so neither is given as a value.", "Part of Se 4p lies far down, among the s bands, which pull its lower mark down to −6.5 eV, so that isn't given as a value.", "Within 1.5 eV of the Fermi level the density of states, per eV and atom and averaged over about 0.1 eV, is highest (0.88) at −0.95 eV. Within 1.5 eV of the Fermi level it is lowest (0.059) at −0.05 eV.", "The remaining notes are on the crystal's structure and ground state.", "The ground state's bands, in r²SCAN+rVV10, touch or overlap only slightly, and that functional can close a real gap."]}, "run_times": {"this_property": ["Our DFT code, r²SCAN+rVV10 single point with density of states (22 atoms, 5×5×5 k-mesh, 10×10×10 k-mesh for the density of states): 2.6 min on 16 vCPUs (AMD EPYC)."]}}